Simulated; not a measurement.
{"formula": "C11H9Cl2NO2", "space_group": "P-1", "property": "relaxed structure and formation energy", "method": {"name": "r²SCAN+rVV10", "program": "dft", "known_error": "On molecular and organic crystals with hydrogen in our tests, none with a Hubbard U, it put 14 formation energies 0.1 eV per atom below their measured enthalpies, and made volumes 5% too small, on average. Its competing phases and elements may have used any of our builds. Put on one zero, their energies agreed within 0.13 meV per atom in nine of ten, but about one magnetic run in fifty ended in another state."}, "notes": ["The hull is built from a list of measured and predicted phases of these elements, in the same method. Most of those were relaxed by a learned potential and then loosely by DFT, which in a few left the potential's cell as it was.", "The formation energy leaves out zero-point energy, which matters with so much hydrogen.", "The cohesive energy is relative to free atoms, and not to free molecules.", "An organic compound can lie far above the hull and still keep, since its bonds change only over high barriers.", "The groups are judged by their atoms' distances, and leave out bonds to metals.", "A label such as C1 counts that element's sites, in the structure's order.", "The formation energy is relative to graphite, H₂ molecules, O₂ molecules, N₂ molecules and Cl₂ molecules.", "Our list of phases has no other structure of this formula, so none was compared.", "In a crystal of molecules, the gap in r²SCAN+rVV10 was typically 35 to 45% narrower than by G₀W₀ in our tests."], "values": {"formation_energy_eV_per_atom": -0.112, "energy_above_hull_meV_per_atom": 382, "cohesive_energy_eV_per_atom": 4.87, "band_gap_eV": 3.06, "gap_is_direct": true, "least_direct_gap_eV": 3.06, "density_g_per_cm3": 1.61, "volume_Å3_per_atom": 10.65, "magnetic_order": "none", "covalent_groups_of_non_metals_per_formula_unit": {"C11H9Cl2NO2": 1}, "dimensions_of_bonding": 0, "is_polar": false, "nearest_neighbours_Å": {"C–H": 1.08, "C–O": 1.21, "C–N": 1.28, "C–C": 1.38, "C–Cl": 1.73}, "neighbours": {"C1": "3 C (2 at 1.40 and 1 at 1.45 Å)", "C2 and C10": "2 C at 1.39 to 1.40 Å (122° apart) and 1 Cl at 1.73 to 1.74 Å", "C3 and C4": "2 H at 1.08 Å (115° apart) and 2 C at 1.48 to 1.53 Å (C–C–C 60 to 61°)", "C5, C7 and C9": "1 H at 1.08 Å and 2 C at 1.38 to 1.40 Å (C–C–C 118 to 122°)", "C6": "1 H at 1.08 Å and 3 C (1 at 1.46, 1 at 1.51 and 1 at 1.53 Å)", "C8": "1 H at 1.09 Å, 1 N at 1.28 Å and 1 C at 1.45 Å (N–C–C 119°)", "C11": "2 O at 1.21 and 1.38 Å and 1 C at 1.46 Å", "H1, H2, H3, H4, H5, H6, H7, H8 and H9": "1 C at 1.08 to 1.09 Å", "O1": "1 C at 1.21 Å", "O2": "1 C at 1.38 Å and 1 N at 1.41 Å (C–O–N 113°)", "N": "1 C at 1.28 Å and 1 O at 1.41 Å (C–N–O 110°)", "Cl1 and Cl2": "1 C at 1.73 to 1.74 Å"}, "lowest_mixture_of_other_formulas": [{"formula": "C", "share_of_atoms": 0.44}, {"formula": "NH4Cl", "space_group": "P-43m", "share_of_atoms": 0.24, "formation_energy_eV_per_atom": -0.706, "structure_is_from": "the Materials Project"}, {"formula": "(H3O)Cl·2H2O", "space_group": "Cc", "share_of_atoms": 0.22, "formation_energy_eV_per_atom": -1.036, "structure_is_from": "the Materials Project"}, {"formula": "(H3O)Cl", "space_group": "R3m", "share_of_atoms": 0.1, "formation_energy_eV_per_atom": -0.969, "structure_is_from": "the Materials Project"}], "energy_above_that_mixture_meV_per_atom": 382}, "structure": {"cell": {"a": 6.4, "b": 7.38, "c": 11.879, "alpha": 95.75, "beta": 100.51, "gamma": 102.67}, "sites": [["C", "2i", 0.0183, 0.3638, 0.3118], ["C", "2i", 0.0267, 0.7234, 0.5927], ["C", "2i", 0.108, 0.2568, 0.9438], ["C", "2i", 0.1412, 0.0675, 0.9134], ["C", "2i", 0.1559, 0.6576, 0.7832], ["C", "2i", 0.2158, 0.2186, 0.8422], ["C", "2i", 0.2342, 0.8291, 0.5916], ["C", "2i", 0.2376, 0.4692, 0.3096], ["C", "2i", 0.3639, 0.7616, 0.7841], ["C", "2i", 0.4, 0.8475, 0.6882], ["C", "2i", 0.4521, 0.2992, 0.8625], ["H", "2i", 0.0005, 0.9564, 0.8707], ["H", "2i", 0.0551, 0.7204, 0.0788], ["H", "2i", 0.1253, 0.5934, 0.8585], ["H", "2i", 0.1227, 0.2134, 0.7557], ["H", "2i", 0.2146, 0.3477, 0.019], ["H", "2i", 0.2647, 0.897, 0.5176], ["H", "2i", 0.2699, 0.023, 0.968], ["H", "2i", 0.3695, 0.4841, 0.3847], ["H", "2i", 0.4941, 0.7778, 0.8594], ["O", "2i", 0.4152, 0.6937, 0.0499], ["O", "2i", 0.4961, 0.6296, 0.2345], ["N", "2i", 0.2727, 0.5395, 0.2185], ["Cl", "2i", 0.1766, 0.2973, 0.53], ["Cl", "2i", 0.3418, 0.015, 0.31]], "relaxed_in": "r²SCAN+rVV10", "before_relaxation": {"source": "a measured one from the Crystallography Open Database", "space_group": "P-1", "cell": {"a": 6.438, "b": 7.603, "c": 11.956, "alpha": 94.9, "beta": 100.42, "gamma": 102.7}, "sites": [["C", "2i", 0.0177, 0.3635, 0.3119], ["C", "2i", 0.0265, 0.7218, 0.5935], ["C", "2i", 0.1132, 0.2548, 0.9415], ["C", "2i", 0.1496, 0.0724, 0.9134], ["C", "2i", 0.1539, 0.6579, 0.7826], ["C", "2i", 0.2223, 0.2198, 0.8422], ["C", "2i", 0.2305, 0.8271, 0.5913], ["C", "2i", 0.2363, 0.4696, 0.3095], ["C", "2i", 0.3595, 0.7612, 0.7823], ["C", "2i", 0.3947, 0.8453, 0.6875], ["C", "2i", 0.4574, 0.3004, 0.862], ["H", "2i", 0.0236, 0.9751, 0.8783], ["H", "2i", 0.0348, 0.7311, 0.0766], ["H", "2i", 0.1293, 0.6016, 0.8466], ["H", "2i", 0.1371, 0.2113, 0.7644], ["H", "2i", 0.2029, 0.3293, 0.0106], ["H", "2i", 0.2566, 0.8836, 0.5275], ["H", "2i", 0.2612, 0.0354, 0.9655], ["H", "2i", 0.3489, 0.4871, 0.3732], ["H", "2i", 0.4725, 0.7736, 0.8453], ["O", "2i", 0.4112, 0.6922, 0.0519], ["O", "2i", 0.4931, 0.6286, 0.2351], ["N", "2i", 0.2694, 0.5372, 0.219], ["Cl", "2i", 0.1764, 0.2996, 0.5291], ["Cl", "2i", 0.3491, 0.0195, 0.3118]]}}, "measured": ["Measured at 113 K: a = 6.438 Å, b = 7.603 Å, c = 11.956 Å, α = 94.90°, β = 100.42° and γ = 102.70° (Wang and Zhang, Acta Crystallographica E, 2012; COD 2235014). The relaxed volume is 4.4% smaller. In the measured cell, the relaxed fractional coordinates put every atom but H within 0.06 Å of its measured place, and every H within 0.20 Å. A measured place of H is often rough, above all where it was found with X-rays, which hardly see H and put it too near the atom that it is bonded to."], "notes_on_the_results": {"notes": ["DFT reaches this structure both by itself and after a learned potential has taken the relaxation's first steps. No distortion of lower symmetry was looked for, except any that an order of spins or orbitals brings, so the crystal may be unstable against one.", "The strongest bonds, judged by their lengths, form separate C₁₁H₉O₂NCl₂ groups, and the shortest contact between those is H–H at 2.44 Å. Between atoms other than H it is C–C at 3.08 Å.", "No moments survive from a start with parallel spins.", "The band gap is direct, at the zone-boundary point k = (0, 0.5, 0). Here k is in the reciprocal axes of the conventional cell."]}, "run_times": {"relaxation_and_ground_state": ["The learned potential PET-MAD, first guess at the structure, which DFT may not use (50 atoms): 32 s on 4 vCPUs (AMD EPYC).", "r²SCAN+rVV10 single point, 2 runs (50 atoms, 18 k-points, spin-polarised): 13 to 14 s each on 16 vCPUs (AMD EPYC).", "r²SCAN+rVV10 relaxation, 5 runs (50 atoms): from 10 s (18 k-points, 2 steps) to 46 s (18 k-points, 17 steps) on 16 vCPUs (AMD EPYC), summing to 2.1 min.", "r²SCAN+rVV10 single point with band energies, 2 runs (50 atoms, 18 k-points): 11 s (bands at 15 k-points) and 24 s (bands at 82 k-points) on 16 vCPUs (AMD EPYC).", "Together these used 53 vCPU-minutes."]}}